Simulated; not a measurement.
{"formula": "Bi3TeBr7", "space_group": "P3m1", "property": "Bader charges", "method": {"name": "r²SCAN+rVV10, with Bader's analysis of the density", "program": "our DFT code", "known_error": "In our tests on over 100 crystals, our DFT code's and VASP's mean charges of an element differed by 0.01 e in the median, and by about 0.3 e at most, in perchlorates, where our DFT code's match a calculation with all the electrons."}, "notes": ["A Bader charge is not an oxidation state: in a salt it's usually smaller, and in an alloy it also counts how the atoms share the space.", "Our own script averages the atoms' charges, and gives any maximum of the density on a bond between two like atoms of a non-metal or metalloid to those atoms.", "The values leave out spin–orbit coupling.", "The remaining notes are on the crystal's structure and ground state.", "Without spin–orbit coupling, the gap in r²SCAN+rVV10 of a compound of Pb, Bi or Po can be far wider than the real one, as it is in PbTe and Bi₂Te₃.", "With spin–orbit coupling a gap in r²SCAN+rVV10 is usually too narrow, so it needn't be nearer the real one than the gap without."], "values": {"mean_charges_e": {"Bi": 1.34, "Te": -0.38, "Br": -0.52}, "mean_basin_volumes_Å3": {"Bi": 23.2, "Te": 42.1, "Br": 39.0}}, "structure": {"cell": {"a": 8.311, "c": 6.489}, "sites": [["Bi", "3d", 0.1639, 0.8361, 0], ["Te", "1a", 0, 0, 0.287], ["Br", "1b", "1/3", "2/3", 0.714], ["Br", "3d", 0.4982, 0.5018, 0.2456], ["Br", "3d", 0.8328, 0.1672, 0.7471]], "relaxed_in": "r²SCAN+rVV10", "starting_structure": "a calculated one, made by putting other elements into a structure from the Materials Project or the Crystallography Open Database and relaxing it with the learned potential PET-OMat"}, "ground_state": {"method": "r²SCAN+rVV10", "program": "our DFT code", "energy_above_hull_meV_per_atom": 14, "magnetic_order": "none"}, "run_times": {"this_property": ["Our DFT code, r²SCAN+rVV10 single point with Bader charges (11 atoms, 150 k-points): 83 s on 4 vCPUs (Intel Xeon)."]}}